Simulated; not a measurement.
{"formula": "MoSi2", "space_group": "P6_222", "property": "a dopant's or impurity's charge states, levels and formation energy", "of": {"defect": "interstitial Cr"}, "series": ["Guests between the atoms in MoSi2 (P6_222)", "Cr between the atoms in different crystals"], "results": {"r²SCAN": {"method": {"name": "r²SCAN supercell at one k-point, searched from several starting structures in PBEsol, corrected for its size, and set against HSE06's band edges, with the energies of the states that are stable or nearly so from a larger supercell of 162 atoms at four k-points", "program": "VASP 6.6.1 for the supercells and the alignment of the band edges, and our DFT code for the host's permittivities, gap in HSE06 and competing phases, with our own scripts for the search, the relaxations and the size correction", "known_error": "As it's run here, against 10 measured levels of interstitials (all in Si or Ge), this method was 0.08 eV off on average, or 7% of the gap (18% at worst), where guessing mid-gap is 27% off. Any that it didn't find in the gap (2) count as at its edge. That passed our mark. For impurities of all sorts it missed our pass mark in Ge, since it lacked over a fifth of the levels and it often mistook the change from one guest to another: 29 levels were 24% of the gap off on average, and mostly too high. The tests of the method as it's run here weren't blind: the calculation, and our rules for which values count, were refined after results on those cases had been seen, though nothing was fitted to them. Formation energies were checked only for 8 interstitial 3d metals in Si, and were 0.43 eV (16%) from measured ones on average, and mostly too low.", "formation_energies": "They are VASP's, all lowered by 0.04 eV, which is our DFT code's difference from it on single points at a charge of 0, each with its own elements. That is because VASP's PAW files here are lighter."}, "values": {"host_band_gap_in_HSE06_eV": 0.54, "stable_charges": [2, 1, 0, -1, -2], "transition_levels": [{"charges": "+2/+1", "above_valence_band_eV": 0.07, "below_conduction_band_eV": 0.46}, {"charges": "+1/0", "above_valence_band_eV": 0.19, "below_conduction_band_eV": 0.35}, {"charges": "0/-1", "below_conduction_band_eV": 0.24}, {"charges": "-1/-2", "above_valence_band_eV": 0.31, "below_conduction_band_eV": 0.22}], "formation_energy_with_fermi_level_at_valence_band_top_eV": {"+2": 6.18, "+1": 6.26, "0": 6.45, "-1": 6.74, "-2": 7.05}, "formation_energy_with_fermi_level_in_mid_gap_eV": 6.45, "growth_for_these_energies": {"favours_the_defect": "most", "chemical_potentials_from_elements_at_0_K_eV": {"Cr": -0.08}, "in_equilibrium_with": ["solid Cr₅Si₃ (structure by analogy)", "solid Mo₄CrSi₃ (structure by analogy)"]}, "unpaired_electrons": {"+2": 0, "+1": 1, "0": null, "-1": null, "-2": null}}, "bader_charges": {"method": "Bader's partition of r²SCAN's density in our DFT code, on VASP's structures and spins, in units of e. They are usually much smaller than formal charges.", "doubt": "For this defect, or for many in silicon, our DFT code warned of the partition, or left some electrons in basins without a nucleus. So all these charges may be far off.", "by_the_cell's_charge": {"+2": {"guest": -0.53, "nearest_neighbours": [{"element": "Mo", "count": 2, "mean_charge": 0.23, "in_the_perfect_crystal": 0.18}, {"element": "Si", "count": 4, "mean_charge": -0.03, "in_the_perfect_crystal": -0.09}]}, "+1": {"guest": -0.58, "nearest_neighbours": [{"element": "Mo", "count": 2, "mean_charge": 0.23, "in_the_perfect_crystal": 0.18}, {"element": "Si", "count": 4, "mean_charge": -0.03, "in_the_perfect_crystal": -0.09}]}, "0": {"guest": -0.64, "nearest_neighbours": [{"element": "Mo", "count": 1, "mean_charge": 0.19, "in_the_perfect_crystal": 0.18}, {"element": "Si", "count": 4, "mean_charge": -0.02, "in_the_perfect_crystal": -0.09}]}, "−1": {"guest": -0.76, "nearest_neighbours": [{"element": "Si", "count": 4, "mean_charge": -0.01, "in_the_perfect_crystal": -0.09}]}, "−2": {"guest": -0.65, "nearest_neighbours": [{"element": "Si", "count": 4, "mean_charge": 0.07, "in_the_perfect_crystal": -0.09}]}}}, "second_code": {"method": "Our DFT code repeated the stable states in r²SCAN as single points on VASP's structures and spins, with its own PAW files and its own energies of the elements. It then searched each for a lower electronic state, with the spin free and the atoms held. The structures, the band edges, any change in a larger supercell and any hydrogen-like estimate are taken from the first calculation, so those aren't checked.", "levels_above_valence_band": {"(+2/+1)": {"VASP_eV": 0.07, "dft_eV": 0.07, "difference_as_percent_of_the_gap": -0.2}, "(+1/0)": {"VASP_eV": 0.19, "dft_eV": 0.2, "difference_as_percent_of_the_gap": 1.5}, "(0/−1)": {"difference_as_percent_of_the_gap": -1.1}, "(−1/−2)": {"VASP_eV": 0.31, "dft_eV": 0.28, "difference_as_percent_of_the_gap": -6.5}}, "formation_energy_from_the_elements_in_mid_gap": {"VASP_eV": 6.4, "dft_eV": 6.37, "difference_as_percent": -0.6}, "search_by_charge": {"+2": "It found no state more than 0.05 eV lower.", "+1": "It found no state more than 0.05 eV lower.", "0": "It found no state more than 0.05 eV lower.", "−1": "It found no state more than 0.05 eV lower.", "−2": "It found no state more than 0.05 eV lower."}}}, "HSE06": {"method": {"name": "HSE06 supercell at one k-point, with the atoms relaxed from where r²SCAN left them after a search in PBEsol, and also from where the other hybrid did, and corrected for its size, with r²SCAN's changes of energy in a larger supercell of 162 atoms at four k-points", "program": "Our DFT code, after the semilocal runs in VASP 6.6.1, with our own scripts for the search, the relaxations and the size correction", "known_error": "As it's run here, against 9 measured levels of interstitials (all in Si or Ge), this method was 0.13 eV off on average, or 12% of the gap (28% at worst), where guessing mid-gap is 26% off. Any that it didn't find in the gap (2) count as at its edge. That missed our pass mark, since it lacked over a fifth of the levels. It gave no value for 1 more. For impurities of all sorts it missed our pass mark in Ge, since it lacked over a fifth of the levels and it often mistook the change from one guest to another: 30 levels were 24% of the gap off on average, and mostly too high. The tests of the method as it's run here weren't blind: the calculation, and our rules for which values count, were refined after results on those cases had been seen, though nothing was fitted to them."}, "values": {"host_band_gap_eV": 0.54, "stable_charges": [1, 0, -2], "further_charges_may_be_stable": true, "transition_levels": [{"charges": "+1/0", "above_valence_band_eV": 0.09, "below_conduction_band_eV": 0.45}, {"charges": "0/-2", "above_valence_band_eV": 0.21, "below_conduction_band_eV": 0.33}]}}, "DD-RSH-CAM": {"method": {"name": "DD-RSH-CAM supercell at one k-point, with the atoms relaxed from where r²SCAN left them after a search in PBEsol, and also from where the other hybrid did, and corrected for its size, with r²SCAN's changes of energy in a larger supercell of 162 atoms at four k-points", "program": "Our DFT code, after the semilocal runs in VASP 6.6.1, with our own scripts for the search, the relaxations and the size correction", "known_error": "As it's run here, against 9 measured levels of interstitials (all in Si or Ge), this method was 0.23 eV off on average, or 20% of the gap (54% at worst), and mostly too high, where guessing mid-gap is 26% off. Any that it didn't find in the gap (2) count as at its edge. That missed our pass mark, since it lacked over a fifth of the levels. It gave no value for 1 more. For impurities of all sorts it missed our pass mark in Ge, since it lacked over a fifth of the levels and it often mistook the change from one guest to another: 30 levels were 23% of the gap off on average, and mostly too high. The tests of the method as it's run here weren't blind: the calculation, and our rules for which values count, were refined after results on those cases had been seen, though nothing was fitted to them."}, "values": {"host_band_gap_eV": 0.36, "stable_charges": [0, -1, -2], "transition_levels": [{"charges": "0/-1", "above_valence_band_eV": 0.23, "below_conduction_band_eV": 0.14}, {"charges": "-1/-2", "above_valence_band_eV": 0.26, "below_conduction_band_eV": 0.1}]}}}, "formation_energy_from_the_elements_in_mid_gap": {"about": "The guest comes from its element at 0 K, and any atom that it replaces returns to its own, so no compound limits their chemical potentials. The Fermi level is in the middle of HSE06's gap, and each method has its own lowest charge there. The elements have r²SCAN's structures and magnetic orders in each method, but for weak moments and moves worth under 0.05 eV, and any change that r²SCAN found in a larger supercell is added in each. Unless it's noted otherwise, the r²SCAN and rev-vdW-DF2 values are VASP's, shifted by our DFT code's difference from it on single points in r²SCAN. The HSE06 value comes from the same code and supercells as its levels, with no dispersion forces. The rev-vdW-DF2 value comes from single points in VASP on r²SCAN's structures and spins, at each charge within 0.5 eV of the lowest in r²SCAN. HSE06's and rev-vdW-DF2's formation energies haven't been checked against measurements. The charge in mid-gap is 0 in r²SCAN, −2 in HSE06, −1 in rev-vdW-DF2. HSE06's value rests on elemental Cr, and a hybrid is poorly suited to a magnetic metal.", "r²SCAN": {"program": "VASP, shifted towards our DFT code", "charge": 0, "energy_eV": 6.37}, "HSE06": {"program": "our DFT code", "charge": -2, "energy_eV": 6.65, "by_charge_with_fermi_level_at_valence_band_top_eV": {"+1": 6.68, "0": 6.77, "−2": 7.19}}, "rev-vdW-DF2": {"program": "VASP, shifted towards our DFT code", "charge": -1, "energy_eV": 5.97}, "agreement": {"on_the_sign": "they agree", "spread_eV": 0.68, "spread_as_percent_of_the_mean_size": 11}}, "explaining_quantities": {"about": "These are for the first supercell, and the charges that came out stable, except those whose energy is only an estimate. Each functional relaxes from the last one's structure, and stops once it's predicted to gain under 8 meV more (16 in r²SCAN, after its first step), so distances may be a few hundredths of an Å off its own minimum, or still the last one's. One k-point can split bonds that should be equal, by as much as 6% for a soft centre in a narrow gap, and so a splitting of that size doesn't show a real distortion. A guest's move off its site may be false too. Orbitals are Kohn–Sham ones at the supercell's one k-point, which misses the band edges, and count from that functional's own valence-band top with no correction for the cell's charge, so they aren't transition levels. The nearest atoms needn't all be bonded.", "host_band_edges_on_r²SCAN's_structure_with_the_mean_potentials_aligned": {"r²SCAN": {"valence_band_top_eV": 0.0, "conduction_band_bottom_eV": 0.16}, "HSE06": {"valence_band_top_eV": -0.21, "conduction_band_bottom_eV": 0.32}}, "host_static_permittivity_in_r²SCAN_principal_values": [47.0, 55.0, 55.0], "r²SCAN": {"moments_and_shares": "within VASP's atomic spheres", "by_charge": {"+2": {"no_atom_moved_in_this_functional": true, "nearest_atoms_Å": {"Si": [2.14, 2.14, 2.21, 2.21], "Mo": [2.31, 2.31]}, "largest_move_of_a_host_atom_Å": 0.55, "the_cell's_moment_μB": 0, "highest_filled_orbital": {"eV": -0.37, "percent_on_the_guest": 2}, "lowest_empty_orbital": {"eV": 0.16, "percent_on_the_guest": 29}}, "+1": {"no_atom_moved_in_this_functional": true, "nearest_atoms_Å": {"Si": [2.12, 2.13, 2.18, 2.19], "Mo": [2.35, 2.36]}, "largest_move_of_a_host_atom_Å": 0.52, "the_cell's_moment_μB": 1, "moment_on_the_guest_μB": 0.55, "highest_filled_orbital": {"eV": -0.14, "percent_on_the_guest": 26}, "lowest_empty_orbital": {"percent_on_the_guest": 33}}, "0": {"is_settled": false, "nearest_atoms_Å": {"Si": [2.07, 2.07, 2.16, 2.23], "Mo": [2.33]}, "largest_move_of_a_host_atom_Å": 0.58, "the_cell's_moment_μB": 2, "moment_on_the_guest_μB": 1.16, "highest_filled_orbital": {"eV": -0.16, "percent_on_the_guest": 17}, "lowest_empty_orbital": {"eV": 0.34, "percent_on_the_guest": 23}}, "-1": {"is_settled": false, "no_atom_moved_in_this_functional": true, "nearest_atoms_Å": {"Si": [2.09, 2.09, 2.12, 2.12]}, "largest_move_of_a_host_atom_Å": 0.41, "the_cell's_moment_μB": 1, "moment_on_the_guest_μB": 0.65, "highest_filled_orbital": {"eV": -0.12, "percent_on_the_guest": 31}, "lowest_empty_orbital": {"eV": 0.4, "percent_on_the_guest": 37}}, "-2": {"is_settled": false, "nearest_atoms_Å": {"Si": [2.09, 2.09, 2.1, 2.11]}, "largest_move_of_a_host_atom_Å": 0.45, "the_cell's_moment_μB": 2, "moment_on_the_guest_μB": 1.22, "highest_filled_orbital": {"eV": -0.2, "percent_on_the_guest": 30}, "lowest_empty_orbital": {"eV": 0.34, "percent_on_the_guest": 16}}}}, "HSE06": {"moments_and_shares": "Hirshfeld's and Voronoi's, in our DFT code", "by_charge": {"+1": {"nearest_atoms_Å": {"Si": [2.11, 2.12, 2.17, 2.18], "Mo": [2.36, 2.37]}, "largest_move_of_a_host_atom_Å": 0.51, "the_cell's_moment_μB": 1, "moment_on_the_guest_μB": 0.68, "highest_filled_orbital": {"eV": -0.3, "percent_on_the_guest": 11}, "lowest_empty_orbital": {"eV": 0.69, "percent_on_the_guest": 23}}, "0": {"nearest_atoms_Å": {"Si": [2.06, 2.07, 2.15, 2.22], "Mo": [2.35]}, "largest_move_of_a_host_atom_Å": 0.57, "the_cell's_moment_μB": 2, "moment_on_the_guest_μB": 1.38, "highest_filled_orbital": {"eV": -0.26, "percent_on_the_guest": 8}, "lowest_empty_orbital": {"eV": 0.75, "percent_on_the_guest": 13}}, "-2": {"nearest_atoms_Å": {"Si": [2.09, 2.09, 2.1, 2.1]}, "largest_move_of_a_host_atom_Å": 0.44, "the_cell's_moment_μB": 2, "moment_on_the_guest_μB": 1.47, "highest_filled_orbital": {"eV": -0.26}, "lowest_empty_orbital": {"eV": 0.74, "percent_on_the_guest": 8}}}}, "DD-RSH-CAM": {"moments_and_shares": "Hirshfeld's and Voronoi's, in our DFT code", "by_charge": {"0": {"nearest_atoms_Å": {"Si": [2.13, 2.12, 2.13, 2.13], "Mo": [2.63, 2.64, 2.64, 2.65]}, "largest_move_of_a_host_atom_Å": 0.41, "the_cell's_moment_μB": 4, "moment_on_the_guest_μB": 2.62, "highest_filled_orbital": {"eV": -0.33, "percent_on_the_guest": 4}, "lowest_empty_orbital": {"eV": 0.38, "percent_on_the_guest": 10}}, "-1": {"nearest_atoms_Å": {"Si": [2.12, 2.12, 2.12, 2.13], "Mo": [2.62, 2.63]}, "largest_move_of_a_host_atom_Å": 0.41, "the_cell's_moment_μB": 3, "moment_on_the_guest_μB": 2.38, "highest_filled_orbital": {"eV": 0.06, "percent_on_the_guest": 13}, "lowest_empty_orbital": {"eV": 0.65}}, "-2": {"nearest_atoms_Å": {"Si": [2.1, 2.1, 2.11, 2.11]}, "largest_move_of_a_host_atom_Å": 0.45, "the_cell's_moment_μB": 2, "moment_on_the_guest_μB": 1.8, "highest_filled_orbital": {"eV": -0.13, "percent_on_the_guest": 17}, "lowest_empty_orbital": {"eV": 0.57, "percent_on_the_guest": 6}}}}}, "structure": {"host": {"relaxed_in": "r²SCAN", "relaxed_by": "our DFT code", "cell": {"a": 4.584, "c": 6.577}, "sites": [["Mo", "3c", 0.5, 0, 0], ["Si", "6i", 0.1639, 0.3278, 0]], "starting_structure": "a calculated one from the Materials Project"}, "defect_in_r²SCAN": {"supercell_vectors_Å": [[0.0, -7.94, -6.577], [0.0, -7.94, 6.577], [-9.168, 0.0, -6.577]], "the_16_nearest_atoms_from_the_guest_by_charge_Å": {"+2": [["Si", 1.57, 0.09, -1.44], ["Si", -1.57, 0.1, 1.45], ["Si", -1.31, -1.29, -1.23], ["Si", 1.29, -1.29, 1.26], ["Mo", 1.25, 1.55, 1.17], ["Mo", -1.26, 1.55, -1.15], ["Mo", 1.13, -2.44, -1.08], ["Mo", -1.15, -2.45, 1.1], ["Si", 1.11, 2.8, -1.06], ["Si", -1.12, 2.8, 1.09], ["Mo", -0.01, -0.49, -3.28], ["Mo", 0.0, -0.49, 3.31], ["Si", 3.45, 0.18, 1.13], ["Si", -3.47, 0.19, -1.1], ["Si", 3.54, -1.17, -1.05], ["Si", -3.53, -1.18, 1.08]], "+1": [["Si", -0.61, -1.48, -1.39], ["Si", 0.96, 1.24, 1.44], ["Si", -0.43, 1.75, -1.23], ["Si", -1.72, -0.53, 1.26], ["Mo", 2.04, 0.26, -1.12], ["Mo", 0.78, -1.9, 1.15], ["Mo", -1.48, 2.2, 1.14], ["Mo", -2.67, 0.16, -1.11], ["Mo", -0.36, 0.2, -3.26], ["Si", 1.96, -2.42, -1.07], ["Si", 3.07, -0.48, 1.1], ["Mo", -0.36, 0.19, 3.3], ["Si", 1.95, 2.85, -1.09], ["Si", -1.51, -3.13, 1.12], ["Si", 0.83, 3.59, 1.08], ["Si", -2.72, -2.52, -1.06]], "0, not settled": [["Si", -1.71, 0.4, 1.1], ["Si", 1.3, -1.25, 1.03], ["Si", 1.23, 0.5, -1.7], ["Si", -1.29, -0.93, -1.57], ["Mo", 1.16, 1.87, 0.77], ["Mo", -1.27, 1.8, -1.5], ["Mo", -1.26, -2.25, 0.78], ["Mo", 1.07, -2.22, -1.45], ["Mo", -0.07, -0.23, 2.95], ["Si", -1.18, 3.07, 0.73], ["Si", 3.34, 0.43, 0.74], ["Si", 1.04, 3.11, -1.43], ["Mo", -0.08, -0.23, -3.7], ["Si", 3.35, -0.88, -1.43], ["Si", -3.61, -0.95, 0.73], ["Si", -3.49, 0.44, -1.46]], "-1, not settled": [["Si", 1.45, -0.85, -1.23], ["Si", -1.47, 0.82, -1.23], ["Si", 0.04, 1.61, 1.38], ["Si", -0.08, -1.61, 1.38], ["Mo", 1.18, 2.09, -1.05], ["Mo", -1.19, -2.09, -1.06], ["Mo", 2.36, -0.01, 1.2], ["Mo", -2.39, 0.0, 1.21], ["Mo", -0.01, 0.0, -3.15], ["Mo", -0.01, -0.01, 3.37], ["Si", -1.14, 3.32, -1.0], ["Si", 1.12, -3.34, -1.0], ["Si", 3.45, 0.72, -1.01], ["Si", 2.29, -2.64, 1.16], ["Si", -3.47, -0.73, -1.01], ["Si", -2.32, 2.64, 1.16]], "-2, not settled": [["Si", -1.51, 0.66, 1.29], ["Si", 1.51, -0.68, 1.28], ["Si", 0.14, 1.56, -1.4], ["Si", -0.13, -1.57, -1.4], ["Mo", 1.23, 2.02, 1.11], ["Mo", -1.24, -2.03, 1.11], ["Mo", -2.35, -0.05, -1.22], ["Mo", 2.36, 0.04, -1.22], ["Si", 1.11, 0.67, 3.27], ["Si", -1.11, -0.68, 3.27], ["Si", -1.13, 3.26, 1.03], ["Si", 1.13, -3.28, 1.02], ["Si", 1.14, 0.62, -3.39], ["Si", -1.15, -0.64, -3.39], ["Si", -2.29, 2.63, -1.15], ["Si", 2.29, -2.64, -1.15]]}}}, "notes": {"on all the methods": ["Charges from +4 to −4 were calculated, in a supercell of 72 atoms whose images lie 10.3 Å apart. There, at one mean-value k-point, away from Γ, VASP relaxed 153 defect structures with PBEsol, and then, with r²SCAN, the best at each charge that the defect held. A relaxation stops, often at its first step in the second functional, once it is predicted to gain under 4 meV more in the first or 8 meV in the second (16 after its first step), and that gain is counted. One that runs out of steps may have up to 50 meV left. The size correction (after Kumagai and Oba) uses a static permittivity of 47 to 55 by axis. That permittivity may not be converged. Of the structures in PBEsol, 84 began from random places, at charges of +2, +1, 0, −1, −2, −3 and −4, and ten of these came to no usable end. Where PBEsol left other forms near the best there, the lowest few were relaxed in r²SCAN too. Last, eight in PBEsol began from the best structure of a nearby charge. That stage, with its finds carried to nearby charges, lowered the first supercell's own state by 0.07 eV at +2, 0.07 eV at +1 and 0.05 eV at 0. Since the first supercell's size can decide between close structures, one more of them, at a charge of −1, was relaxed in r²SCAN in a larger one too. No clearly lower state came of that.", "Only its likeliest places and some random ones were calculated, so a lower one may have been missed.", "A guest that takes a host atom's site, and leaves that atom between the others, can count as this defect too, but the search often misses such forms. The values aren't compared with those of the two as separate defects, which may cost less.", "Only the nearest neighbours are listed, so longer bonds may be left out.", "Every value leaves out spin–orbit coupling, which in r²SCAN hardly changes the host's gap.", "The host was relaxed with its symmetry kept. On a coarser k-mesh that both codes took, VASP's gap with the supercell's PAW files differs from our DFT code's in HSE06 by +0.002 eV (+0.4%), and in DD-RSH-CAM by −0.005 eV (−1.4%).", "DD-RSH-CAM's share of exact exchange comes from the electronic permittivity in r²SCAN, and wasn't made self-consistent. Fitted to the screening in the random-phase approximation on r²SCAN's bands, its inverse range is 1.50 Å⁻¹.", "The search can still miss a lower structure. In 91 settled defects of a random sample, twelve further random starting structures at each charge that they held lowered the least energy at some Fermi level by over 0.1 eV in 11, in r²SCAN's first supercell. The median of those falls was 0.4 eV (17% of the gap), and the largest 1.9 eV. Counting unstable charges too, 27 of 424 states fell by over 0.1 eV. This record's values include no such further random structures.", "At a charge of +2, +1 and 0, the stage with random starts replaced the search's earlier state, for a gain of under 0.5 eV. That earlier state didn't go on to any larger supercell or hybrid, where it could be the lower. ", "To scale any error here, 0.1 eV is 19% of this crystal's gap in HSE06. The tests and other runs of ours that the methods' notes cite mostly used earlier builds of the programs."], "on r²SCAN": ["Aligned by the mean electrostatic potential, HSE06's valence-band top lies 0.21 eV below r²SCAN's, and its conduction-band bottom 0.16 eV above r²SCAN's, whose gap is 0.16 eV with the supercell's settings. Unless it is said below, a deep level stays put while those edges move, so its depth changes by that edge's shift.", "With r²SCAN, VASP also relaxed the states that are stable or nearly so in a larger supercell, of 162 atoms whose images lie 13.2 Å apart, and corrected them likewise. That changed their energies by −0.05 eV at +2, −0.06 eV at +1, −0.11 eV at 0, −0.15 eV at −1 and −0.09 eV at −2. In that cell they and the perfect crystal were last relaxed with four k-points in place of one, which by itself changed their energies by up to 0.02 eV. The results include those changes, while the structures and the relaxation that follows a capture are the first cell's. Any other charge takes the change of the nearest one that was repeated. Counting from the valence-band top, the first cell alone gave (+2/+1) at 0.08 eV; (+1/0) at 0.24 eV; (0/−2) at 0.29 eV. A still larger cell might move the formation energy by up to as much again, either way.", "At a charge of +2, it has 4 Si at 2.14 to 2.21 Å and 2 Mo at 2.31 Å. At a charge of +1, with one unpaired electron and 60% of the atoms' spin on one Cr, it has 4 Si at 2.12 to 2.19 Å and 2 Mo at 2.35 Å. At a charge of 0, with two unpaired electrons and 65% of the atoms' spin on one Cr, it has 4 Si at 2.07 to 2.23 Å and 1 Mo at 2.33 Å. At a charge of −1, with one unpaired electron and 66% of the atoms' spin on one Cr, it has 4 Si at 2.09 to 2.12 Å. At a charge of −2, with two unpaired electrons and 71% of the atoms' spin on one Cr, it has 4 Si at 2.10 Å.", "From its element at 0 K, whatever else that would form, it costs 0.08 eV less.", "At a charge of −1 the defect can capture a hole from the valence-band top, which frees 0.29 eV. Its luminescence isn't settled, since too much of its relaxation depends on how the final state lies in the supercell. The atoms then move, by 4.2 amu^½ Å in mass-weighted distance. Any error in HSE06's gap passes into these energies. The two charges' structures weren't found in matching places and orientations, and copies that are alike in the crystal can differ in energy in this supercell at its one k-point. So the final state was relaxed again from its copy nearest the initial structure, and ended 0.07 eV higher.", "Where Cr has a partly filled d or f shell, its levels are less sure, since r²SCAN misplaces such a shell. The spin isn't settled, since in the first supercell, with no unpaired electrons the charge of 0 lies only about 0.08 eV higher than with two; and with three unpaired electrons the charge of −1 lies only about 0.07 eV higher than with one; and with no unpaired electrons the charge of −2 lies only about 0.14 eV higher than with two. That near the valence-band top, and at so high a charge, (+2/+1) may not lie in the gap at all, given the error of the correction for the cell's size. That near the conduction-band bottom, and at so high a charge, (−1/−2) may not lie in the gap at all, given the error of the correction for the cell's size.", "The level (+2/+1) lies inside r²SCAN's own valence band, and would leave the gap if it moved with that edge to HSE06's. The level (+1/0) lies inside r²SCAN's own valence band, and would leave the gap if it moved with that edge to HSE06's. The charges +1, 0 and −1 are stable by 0.06 eV at most, which is within this method's error, so they may not all be stable.", "The chemical potentials rest on energies at 0 K in r²SCAN, by our DFT code, of the elements, the host and any competing phases, each relaxed within its symmetry and searched for lower magnetic states in small cells. Those phases were picked from lists of known and predicted crystals by earlier calculations and learned potentials' estimates, so one may have been missed. Unmeasured cells that seem to be only the host with a little of the guest weren't counted.", "The potentials depend on a compound of which our lists have no measured structure. If it isn't really so stable, the defect would usually cost less."], "on HSE06": ["Our DFT code then relaxed the perfect cell and 16 of the defect's structures in HSE06, on the same lattice. The perfect cell's atoms hardly moved. The valence-band top and the gap of 0.54 eV are HSE06's by our DFT code for the crystal's own cell, whose atoms were relaxed likewise, but on a k-mesh and with its symmetry kept. That hardly changed the gap.", "At each structure's end our DFT code searched for a lower electronic state, with the net spin free. The atoms were held in that search, so it can miss a state that is lower only once they have moved. For the states that count it found none more than 0.03 eV lower.", "At a charge of 0 the defect was also relaxed from the structure and spin that it has in DD-RSH-CAM, which gave no clearly lower state that it holds tightly. At a charge of −1 the defect was also relaxed from the structure and spin that it has in DD-RSH-CAM, which gave no clearly lower state that it holds tightly. At a charge of −4 the defect was also relaxed from the structure and spin that it has in DD-RSH-CAM, which gave the state that counts, whose gain on relaxing is from there.", "With r²SCAN, VASP also relaxed the states that are stable or nearly so in a larger supercell, of 162 atoms whose images lie 13.2 Å apart, and corrected them likewise. That changed their energies by −0.05 eV at +2, −0.06 eV at +1, −0.11 eV at 0, −0.15 eV at −1 and −0.09 eV at −2. In that cell they and the perfect crystal were last relaxed with four k-points in place of one, which by itself changed their energies by up to 0.02 eV. HSE06 wasn't run in that cell, and its energies at those charges are given the same changes. Any other charge takes the change of the nearest one that was repeated.", "As the Fermi level rises through the gap, the defect's charge goes from +1 to 0, then −2. (+1/0) lies 0.09 eV above the valence-band top and 0.45 eV below the conduction-band bottom. (0/−2) lies 0.21 eV above the valence-band top and 0.33 eV below the conduction-band bottom. It takes more than one electron at once, but there the charge −1 lies 0.04 eV higher, so near that a negative U isn't shown.", "Counting from the valence-band top, the study from r²SCAN's energies, in the same gap, has (+2/+1) at 0.07 eV; (+1/0) at 0.19 eV; (0/−1) at 0.29 eV; (−1/−2) at 0.31 eV.", "At a charge of +1, with one unpaired electron and 65% of the atoms' spin on one Cr, it has 4 Si at 2.11 to 2.18 Å and 2 Mo at 2.36 Å. At a charge of 0, with two unpaired electrons and 66% of the atoms' spin on one Cr, it has 4 Si at 2.06 to 2.22 Å and 1 Mo at 2.35 Å. At a charge of −2, with two unpaired electrons and 73% of the atoms' spin on one Cr, it has 4 Si at 2.09 Å.", "The defect's own relaxation in HSE06 gained 0.02 eV at +2, 0.02 eV at +1, 0.02 eV at 0, 0.02 eV at −1, 0.01 eV at −2 and 0.02 eV at −4.", "The following capture's numbers are only for information, and aren't settled, since one of its two states isn't counted as stable. At a charge of 0 the defect can capture an electron from the conduction-band bottom, which frees 0.29 eV. The atoms then move, by 3.3 amu^½ Å in mass-weighted distance, and give 0.27 eV to phonons, so the emission peaks at 0.01 eV. Of that relaxation, 0.05 eV is the correction for the cell's size, mostly for the ions' polarisation beyond it. The motion and its forces are only those within the cell. By the forces that set off that motion, the phonons' mean energy is 24 meV, and so the Huang–Rhys factor is 12. That makes the band 0.19 eV wide at half its height in the cold, and 0.29 eV at 300 K. The two states' parabolas cross 0.00 eV up, which is the classical barrier to capture without light. Any error in HSE06's gap passes into these energies. This capture is at the level (0/−1), 0.25 eV above the valence-band top and 0.29 eV below the conduction-band bottom. That isn't among the levels above, since the state at a charge of −1 misses being stable by 0.04 eV where it comes nearest. In that state, with three unpaired electrons and 66% of the atoms' spin on one Cr, it has 4 Si at 2.10 to 2.13 Å and 2 Mo at 2.52 to 2.55 Å.", "Where Cr has a partly filled d or f shell, its levels are less sure, since its starting structures and spins come from semilocal functionals, and a hybrid too can misplace such a shell.", "These further numbers aren't settled. A state at a charge of −3 isn't counted, since a carrier is held only weakly or loosely, and a distortion that wasn't calculated might trap it. If it is counted, then by HSE06's own states, at +2, +1, 0, −1, −2, −3 and −4, the uncounted state at a charge of −3 misses being stable by 0.14 eV.", "The level (+1/0) lies so near the valence-band top that the charge +1 may not be stable."], "on DD-RSH-CAM": ["Our DFT code then relaxed the perfect cell and 14 of the defect's structures in DD-RSH-CAM, on the same lattice. The perfect cell's atoms hardly moved. The valence-band top and the gap of 0.36 eV are DD-RSH-CAM's by our DFT code for the crystal's own cell, whose atoms were relaxed likewise, but on a k-mesh and with its symmetry kept. That hardly changed the gap. DD-RSH-CAM's share of exact exchange falls from 100% at short range to 4% at long range, which is the inverse of the crystal's electronic permittivity, and is half way between at 0.3 Å. Where a band edge is made of d levels whose shell isn't full, DD-RSH-CAM's gap can be far too wide: by 1 to 3 eV in the monoxides from MnO to NiO (Liu et al., 2020, J. Phys.: Condens. Matter 32, 015502). In our tests it is 0.7 eV too wide in TiO₂, whose shell is empty, and in LiCoO₂, whose cobalt has no moment, it is 6.5 eV where HSE06 gives 4.2.", "At each structure's end our DFT code searched for a lower electronic state, with the net spin free. The atoms were held in that search, so it can miss a state that is lower only once they have moved. At a charge of −1 the state that counts is that search's, with three unpaired electrons, and lies 0.24 eV below the state with one unpaired electron from which the search began, which is part of its gain on relaxing.", "At a charge of −1 the defect was also relaxed from the structure and spin that it has in HSE06, which gave no clearly lower state that it holds tightly.", "With r²SCAN, VASP also relaxed the states that are stable or nearly so in a larger supercell, of 162 atoms whose images lie 13.2 Å apart, and corrected them likewise. That changed their energies by −0.05 eV at +2, −0.06 eV at +1, −0.11 eV at 0, −0.15 eV at −1 and −0.09 eV at −2. In that cell they and the perfect crystal were last relaxed with four k-points in place of one, which by itself changed their energies by up to 0.02 eV. DD-RSH-CAM wasn't run in that cell, and its energies at those charges are given the same changes. Any other charge takes the change of the nearest one that was repeated.", "As the Fermi level rises through the gap, the defect's charge goes from 0 to −1, then −2. (0/−1) lies 0.23 eV above the valence-band top and 0.14 eV below the conduction-band bottom. (−1/−2) lies 0.26 eV above the valence-band top and 0.10 eV below the conduction-band bottom. No positive state was found to be stable in the gap (though the crossing (+1/0) lies only 0.19 eV inside the valence band).", "Counting from the valence-band top, the study from r²SCAN's energies, in HSE06's gap of 0.5 eV, has (+2/+1) at 0.07 eV; (+1/0) at 0.19 eV; (0/−1) at 0.29 eV; (−1/−2) at 0.31 eV. That puts (+2/+1) 0.46 eV, (+1/0) 0.35 eV, (0/−1) 0.24 eV and (−1/−2) 0.22 eV below HSE06's conduction-band bottom.", "At a charge of 0, with four unpaired electrons and 65% of the atoms' spin on one Cr, it has 4 Si at 2.13 Å. At a charge of −1, with three unpaired electrons and 78% of the atoms' spin on one Cr, it has 4 Si at 2.12 Å. At a charge of −2, with two unpaired electrons and 87% of the atoms' spin on one Cr, it has 4 Si at 2.10 Å.", "The defect's own relaxation in DD-RSH-CAM gained 0.01 eV at +2, 0.02 eV at +1, 0.03 eV at 0, 0.26 eV at −1, 0.01 eV at −2 and 0.20 eV at −4.", "Where Cr has a partly filled d or f shell, its levels are less sure, since its starting structures and spins come from semilocal functionals, and a hybrid too can misplace such a shell. That near the conduction-band bottom, and at so high a charge, (−1/−2) may not lie in the gap at all, given the error of the correction for the cell's size.", "These further numbers aren't settled. A state at a charge of −3 isn't counted, since a carrier is held only weakly or loosely, and a distortion that wasn't calculated might trap it. If it is counted, then by DD-RSH-CAM's own states, at +2, +1, 0, −1, −2, −3 and −4, the uncounted state at a charge of −3 misses being stable by 0.20 eV. The energy of so spread an electron depends on the cell. At its one k-point, the perfect crystal's lowest empty level lies 0.40 eV above the conduction-band bottom, and the electron gains up to 0.08 eV by exchange with itself.", "The charge −1 is stable by only 0.01 eV, which is within this method's error, so it may not be stable at all."]}, "run_times": ["HSE06 single point, with a search for lower states, in our DFT code, 2 runs (72 to 73 atoms): 320 to 633 s each on 8 vCPUs (AMD EPYC, Intel Xeon).", "HSE06 relaxation, with a search for lower states, in our DFT code, 18 runs (72 to 73 atoms): 173 to 2,469 s each on 8 vCPUs (AMD EPYC, Intel Xeon).", "HSE06 band edges of the host in our DFT code, 2 runs (9 atoms): 9 to 14 s each on 16 vCPUs (AMD EPYC, Intel Xeon).", "HSE06 relaxation of the host's own cell in our DFT code (9 atoms): 14 s on 8 vCPUs (AMD EPYC).", "DD-RSH-CAM single point, with a search for lower states, in our DFT code (72 atoms): 667 s on 8 vCPUs (Intel Xeon).", "DD-RSH-CAM relaxation, with a search for lower states, in our DFT code, 15 runs (72 to 73 atoms): 293 to 3,462 s each on 8 vCPUs (AMD EPYC, Intel Xeon).", "DD-RSH-CAM band edges of the host in our DFT code, 2 runs (9 atoms): 12 to 18 s each on 16 vCPUs (AMD EPYC, Intel Xeon).", "DD-RSH-CAM relaxation of the host's own cell in our DFT code (9 atoms): 30 s on 8 vCPUs (Intel Xeon).", "HSE06 single point of a reference in our DFT code (2 atoms): 29 s on 8 vCPUs (AMD EPYC).", "r²SCAN single point, with a search for lower states, in our DFT code, 6 runs (72 to 73 atoms): 62 to 390 s each on 8 vCPUs (AMD EPYC, Intel Xeon).", "r²SCAN single point of a reference in our DFT code (2 atoms): 8 s on 8 vCPUs (AMD EPYC)."]}